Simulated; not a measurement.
{"series": "Re in the voids of amorphous equal alloys of Ru", "what_changes": "the other metal", "about": "These values are gathered from the members' own records, and the series may have further members that aren't given here. A pair of members is compared in the methods that have both. The methods disagree on it if two put it in opposite orders, each by more than any stated margin, and it's otherwise too close to tell if one is within that margin. Signs are counted likewise. A percentage is null where the mean size is within the margin. Agreement between methods doesn't show that they're right.", "quantities": [{"quantity": "the mean solution energy of an extra atom that was put into a void, against its element, in eV", "methods_and_checks": ["Plane-wave PAW DFT, on paths that a learned potential proposed, in cells of 100 to 120 atoms that learned potentials quenched. The other methods are single points on them, and PBEsol's and RPBE's are scaled to their own volumes. This missed its check. In 16 scored cases in glasses of metals alone, the main method's mean barrier was on average 48% from the measured activation energy of diffusion (Hahn et al., 1987; Dörner and Mehrer, 1991; Sharma et al., 1994; Faupel et al., 2003; Rigoni et al., 2024), and too low in all, where our mark was 20%. So these single hops' barriers and rates shouldn't be taken for those of long-range diffusion. Changes between guests in one glass were off by a mean of 0.18 eV, or 65% of their measured size, and 8 of the 8 over 0.3 eV had the right sign. Ag's mean barrier in CuZr was 32% over a doubtful measurement that we had set aside beforehand. No solution energy was checked. Sites differ, so in nitrides and carbides a case's mean solution energy has a standard error of about 0.24 eV (34% of its typical size), and its mean barrier one of 0.23 eV (18%). In other hosts those are 0.16 eV (26%) and 0.18 eV (16%)."], "members": [{"member": "amorphous Ru₅₀Ti₅₀", "note": "5 of 6 places gave a value. In 1 of 6 places it took a host atom's site.", "PBEsol": 0.65, "RPBE": 0.71}, {"member": "amorphous Ru₅₀Zr₅₀", "note": "In 1 of 6 places it took a host atom's site.", "r²SCAN": 0.65, "PBEsol": 0.57, "RPBE": 0.61}, {"member": "amorphous Ru₅₀Ta₅₀", "note": "In 3 of 6 places it took a host atom's site.", "r²SCAN": 0.26, "PBEsol": 0.28, "RPBE": 0.28}]}, {"quantity": "the mean barrier of the lowest single hop that was found from where it came to rest, in eV", "methods_and_checks": ["Plane-wave PAW DFT, on paths that a learned potential proposed, in cells of 100 to 120 atoms that learned potentials quenched. The other methods are single points on them, and PBEsol's and RPBE's are scaled to their own volumes. This missed its check. In 16 scored cases in glasses of metals alone, the main method's mean barrier was on average 48% from the measured activation energy of diffusion (Hahn et al., 1987; Dörner and Mehrer, 1991; Sharma et al., 1994; Faupel et al., 2003; Rigoni et al., 2024), and too low in all, where our mark was 20%. So these single hops' barriers and rates shouldn't be taken for those of long-range diffusion. Changes between guests in one glass were off by a mean of 0.18 eV, or 65% of their measured size, and 8 of the 8 over 0.3 eV had the right sign. Ag's mean barrier in CuZr was 32% over a doubtful measurement that we had set aside beforehand. No solution energy was checked. Sites differ, so in nitrides and carbides a case's mean solution energy has a standard error of about 0.24 eV (34% of its typical size), and its mean barrier one of 0.23 eV (18%). In other hosts those are 0.16 eV (26%) and 0.18 eV (16%)."], "members": [{"member": "amorphous Ru₅₀Ti₅₀", "note": "5 of 6 places gave a value. In 1 of 6 places it took a host atom's site.", "r²SCAN": 0.94, "PBEsol": 1.03, "RPBE": 0.93}, {"member": "amorphous Ru₅₀Zr₅₀", "note": "In 1 of 6 places it took a host atom's site.", "r²SCAN": 1.15, "PBEsol": 1.18, "RPBE": 1.09}, {"member": "amorphous Ru₅₀Ta₅₀", "note": "In 3 of 6 places it took a host atom's site.", "r²SCAN": 1.65, "PBEsol": 1.62, "RPBE": 1.51}], "agreement": {"margin": 0.05, "all methods": {"on_each_member's_sign": {"agree": 3, "disagree": 0}, "on_each_pair's_order": {"agree": 3, "disagree": 0}}, "PBEsol against r²SCAN": {"on_each_member's_sign": {"agree": 3, "disagree": 0}, "on_each_pair's_order": {"agree": 3, "disagree": 0}, "mean_difference": 0.03, "mean_absolute_difference_as_percent_of_the_mean_size": 4.0, "mean_absolute_difference_in_changes_between_members_as_percent_of_their_mean_size": 16.9}, "RPBE against r²SCAN": {"on_each_member's_sign": {"agree": 3, "disagree": 0}, "on_each_pair's_order": {"agree": 3, "disagree": 0}, "mean_difference": -0.07, "mean_absolute_difference_as_percent_of_the_mean_size": 5.6, "mean_absolute_difference_in_changes_between_members_as_percent_of_their_mean_size": 18.3}}}, {"quantity": "the mean energy at that hop's top, against the guest's element, in eV", "methods_and_checks": ["Plane-wave PAW DFT, on paths that a learned potential proposed, in cells of 100 to 120 atoms that learned potentials quenched. The other methods are single points on them, and PBEsol's and RPBE's are scaled to their own volumes. This missed its check. In 16 scored cases in glasses of metals alone, the main method's mean barrier was on average 48% from the measured activation energy of diffusion (Hahn et al., 1987; Dörner and Mehrer, 1991; Sharma et al., 1994; Faupel et al., 2003; Rigoni et al., 2024), and too low in all, where our mark was 20%. So these single hops' barriers and rates shouldn't be taken for those of long-range diffusion. Changes between guests in one glass were off by a mean of 0.18 eV, or 65% of their measured size, and 8 of the 8 over 0.3 eV had the right sign. Ag's mean barrier in CuZr was 32% over a doubtful measurement that we had set aside beforehand. No solution energy was checked. Sites differ, so in nitrides and carbides a case's mean solution energy has a standard error of about 0.24 eV (34% of its typical size), and its mean barrier one of 0.23 eV (18%). In other hosts those are 0.16 eV (26%) and 0.18 eV (16%)."], "members": [{"member": "amorphous Ru₅₀Ti₅₀", "note": "5 of 6 places gave a value. In 1 of 6 places it took a host atom's site.", "r²SCAN": 1.74, "PBEsol": 1.69, "RPBE": 1.64}, {"member": "amorphous Ru₅₀Zr₅₀", "note": "In 1 of 6 places it took a host atom's site.", "r²SCAN": 1.8, "PBEsol": 1.75, "RPBE": 1.7}, {"member": "amorphous Ru₅₀Ta₅₀", "note": "In 3 of 6 places it took a host atom's site.", "r²SCAN": 1.91, "PBEsol": 1.89, "RPBE": 1.79}], "agreement": {"margin": 0.05, "all methods": {"on_each_member's_sign": {"agree": 3, "disagree": 0}, "on_each_pair's_order": {"agree": 3, "disagree": 0}}, "PBEsol against r²SCAN": {"on_each_member's_sign": {"agree": 3, "disagree": 0}, "on_each_pair's_order": {"agree": 3, "disagree": 0}, "mean_difference": -0.04, "mean_absolute_difference_as_percent_of_the_mean_size": 2.2, "mean_absolute_difference_in_changes_between_members_as_percent_of_their_mean_size": 17.6}, "RPBE against r²SCAN": {"on_each_member's_sign": {"agree": 3, "disagree": 0}, "on_each_pair's_order": {"agree": 3, "disagree": 0}, "mean_difference": -0.107, "mean_absolute_difference_as_percent_of_the_mean_size": 5.9, "mean_absolute_difference_in_changes_between_members_as_percent_of_their_mean_size": 11.8}}}]}